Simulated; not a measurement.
{"formula": "As2Te2S", "space_group": "P-1", "property": "effective masses", "method": {"name": "r²SCAN+rVV10 without spin–orbit coupling or phonons, as the bare bands' conductivity masses, averaged over each edge's carriers at 300 K", "program": "The DFT code and BoltzTraP2 26.3.1"}, "notes": ["A carrier's mass is the harmonic mean over directions.", "The distance to the next band is the least at one k-point, among the states within 0.1 eV of the edge.", "Spin–orbit coupling on its heavy atoms can change the masses markedly.", "Coordinates of k are in the reciprocal axes of the conventional cell."], "caution": "Some of these results are doubtful; see the notes after them.", "structure": {"cell": {"a": 6.094, "b": 6.685, "c": 7.64, "alpha": 80.08, "beta": 79.14, "gamma": 77.26}, "sites": [["As", "2i", 0.0673, 0.2429, 0.2349], ["As", "2i", 0.3547, 0.7342, 0.1245], ["Te", "2i", 0.2194, 0.2193, 0.8892], ["Te", "2i", 0.399, 0.3708, 0.3314], ["S", "2i", 0.2, 0.9068, 0.361]], "relaxed_in": "r²SCAN+rVV10", "starting_structure": "a calculated one from the Alexandria database"}, "values": {"electron_mass_mₑ": 0.31, "electron_masses_by_direction_mₑ": {"at 2° from a": 0.14, "at 16° from the normal to the ac plane": 0.75, "at 20° from c": 1.1}, "electron_density_of_states_mass_mₑ": 0.69, "effective_density_of_conduction_states_at_300_K_per_cm3": 1.5e+19, "conduction_bottom_at": "near k = (0.45, 0.28, 0.38)", "distance_to_the_next_conduction_band_eV": 0.66, "hole_mass_mₑ": 0.76, "hole_masses_by_direction_mₑ": {"at 9° from [1−10]": 0.39, "at 17° from [110]": 0.89, "at 10° from the normal to the ab plane": 3.7}, "hole_density_of_states_mass_mₑ": 1.3, "effective_density_of_valence_states_at_300_K_per_cm3": 3.8e+19, "valence_top_at": "zone-boundary point k = (0.5, 0, 0)", "distance_to_the_next_valence_band_eV": 0.22}, "ground_state": {"method": "r²SCAN+rVV10", "program": "dft", "energy_above_hull_meV_per_atom": 59, "magnetic_order": "none"}, "notes_on_the_results": {"notes": ["The gap of these bands, 0.43 eV, is well under HSE06's with spin–orbit coupling, 0.75, so a light band's mass is probably too light.", "The remaining notes are on the crystal's structure and ground state.", "The crystal's relaxation moved far from the starting structure.", "Another structure of this formula, one built by analogy with a form of Bi₂Te₂S, in space group R-3m, whose strongest bonds, judged by their lengths, form layers, lies 28 meV per atom below the crystal.", "In r²SCAN+rVV10, a gap as narrow as this crystal's is often half the real one, or less."], "on_the_method": {"known_error": "These bands' gap is far from HSE06's, which our tests don't cover, and a light band's mass can then be off by a factor of two or more."}}, "run_times": {"this_property": ["r²SCAN+rVV10 single point with band energies, 6 runs (10 atoms, 80 k-points): from 11 s (bands at 98 k-points) to 22 s (bands at 320 k-points) on 16 vCPUs, summing to 99 s.", "BoltzTraP2, band interpolation and Boltzmann transport (10 atoms, 4 bands, 601 irreducible k-points): 10 s on 4 vCPUs (Intel Xeon).", "Together these used 27 vCPU-minutes."]}}